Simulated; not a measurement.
{"formula": "NaInP2S7", "space_group": "C2", "property": "spin–orbit splittings at the band edges", "method": {"name": "r²SCAN with spin–orbit coupling", "program": "dft", "known_error": "In our tests on 11 semiconductors with no atom heavier than tellurium, r²SCAN's split-off energies were typically 5% under the measured ones (in Carrier and Wei, arXiv:cond-mat/0403409), while its gaps are usually too narrow, and its spin splittings have had only one test against measurement (Sakano et al., arXiv:1205.3005)."}, "notes": ["The bands, and so the gap, were made self-consistent with spin–orbit coupling, with no atom moved.", "Coordinates of k are in the reciprocal axes of the conventional cell.", "The remaining notes are on the crystal's structure and ground state.", "The gap in r²SCAN is typically 20 to 30% too narrow, by our tests."], "caution": "The crystal's structure or ground state is in some doubt; see the notes after the results.", "structure": {"cell": {"a": 8.86, "b": 10.072, "c": 6.517, "beta": 102.92}, "sites": [["Na", "2a", 0, 0, 0], ["In", "2b", 0, 0.6559, 0.5], ["P", "4c", 0.2035, -0.0047, 0.5828], ["S", "2b", 0, 0.1168, 0.5], ["S", "4c", 0.2103, 0.4634, 0.6736], ["S", "4c", 0.155, 0.6182, 0.2156], ["S", "4c", 0.1642, 0.833, 0.7501]], "relaxed_in": "r²SCAN", "starting_structure": "a calculated one from the Open Quantum Materials Database"}, "values": {"r²SCAN_gap_without_the_coupling_eV": 2.34, "r²SCAN_gap_with_the_coupling_eV": 2.34, "valence_top_at": "Γ", "conduction_bottom_at": "near k = (0.08, 0, 0.37)", "valence_spin_splitting_meV": 0, "valence_spin_splitting_coefficient_α_eV_Å": "under 0.05", "conduction_spin_splitting_meV": 1}, "ground_state": {"method": "r²SCAN", "program": "dft", "energy_above_hull_meV_per_atom": 20, "magnetic_order": "none"}, "notes_on_the_results": {"notes": ["Without the coupling, neither edge is a threefold level that lies clear of the other bands, so no split-off energy is given.", "Spins at the valence edge: the band's two branches lie within 1 meV of each other. Near Γ they have no splitting that is linear in k, or one with a coefficient under 0.05 eV Å. The fit gives about 0.035, which is too small to be resolved here.", "Spins at the conduction edge: the band's two branches lie 1.2 meV apart. The edge lies 0.125 Å⁻¹ from the zone-boundary point k = (0, 0, 0.5), where time reversal makes them meet, and 3.1 meV lower than the band there. That is more than the splitting, so the edge has been moved by something else, and no linear coefficient describes it.", "The remaining notes are on the crystal's structure and ground state.", "The crystal's relaxation moved far from the starting structure."]}, "run_times": {"this_property": ["r²SCAN+SOC single point with band energies (11 atoms, 36 k-points, with a search for the band edges over many further k-points): 43 s on 16 vCPUs (Intel Xeon)."]}}